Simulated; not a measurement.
{"formula": "AgCu2PS4", "space_group": "Pmn2_1", "property": "core-level binding energy in X-ray photoemission", "of": {"line": "P 2p3/2"}, "method": {"name": "HSE06 without the valence electrons' spin–orbit coupling, with a core electron taken out of one atom in a supercell of 32 atoms, and the valence electrons relaxed (ΔSCF)", "program": "dft", "known_error": "In our tests without moments, this calculation in HSE06 missed 25 measured lines of B to Ti by 0.45 eV on average, mostly on the low side."}, "notes": ["The hole leaves the supercell charged. The DFT code adds 0.32 eV for its periodic images, with the electrons' permittivity of 7.6 to 8.1 that it gives in r²SCAN.", "Counted from the valence band's top, an energy tells as much of that top as of the atom's charge, and a spectrum that is counted from the Fermi level would lie higher.", "The energies are the calculation's own, with no measured line to set their scale. In the supercell, the DFT code's search for a lower state of the electrons was off. Satellites, vibrations and surfaces are left out.", "The remaining notes are on the crystal's structure and ground state.", "r²SCAN puts Cu's and Ag's filled d levels too high, so such a compound's gap is typically 0.6 to 1.1 eV too narrow, and can close."], "structure": {"cell": {"a": 7.634, "b": 6.267, "c": 6.176}, "sites": [["Ag", "2a", 0, 0.1481, 0], ["Cu", "4b", 0.2486, 0.3189, 0.501], ["P", "2a", 0, 0.813, 0.5087], ["S", "2a", 0, 0.1344, 0.5936], ["S", "2a", 0, 0.7789, 0.1741], ["S", "4b", 0.2204, 0.6624, 0.6334]], "relaxed_in": "r²SCAN", "starting_structure": "a calculated one from the Materials Project"}, "values": {"binding_energy_from_the_valence_band_top_eV": 131.29, "counted_from": "the valence band's top"}, "ground_state": {"method": "r²SCAN", "program": "dft", "energy_above_hull_meV_per_atom": 0, "magnetic_order": "none"}, "notes_on_the_results": {"notes": ["The same calculation in plain r²SCAN gives 133.48 eV. Part of that difference is the core's own, and alike in all of the element's crystals."]}, "run_times": {"this_property": ["HSE06 single point (16 atoms, 32 k-points): 23 s on 16 vCPUs (AMD EPYC).", "r²SCAN DFPT permittivity and Born charges with their ground state (16 atoms, 72 k-points, further k-points of its own for the field's response): 49 s on 16 vCPUs (AMD EPYC).", "pydefect, image-charge correction: 1 s on 4 vCPUs (AMD EPYC).", "HSE06 ΔSCF core-level binding energy from a ground state and a spin-polarised core-hole run (32 atoms, 16 k-points): 16 min on 16 vCPUs (AMD EPYC).", "r²SCAN single point (16 atoms, 32 k-points): 29 s on 4 vCPUs (Intel Xeon).", "r²SCAN ΔSCF core-level binding energy from a ground state and a spin-polarised core-hole run (32 atoms, 16 k-points): 34 s on 16 vCPUs (AMD EPYC).", "Together these used 4.7 vCPU-hours."]}}